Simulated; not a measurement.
{"formula": "La3NbO7", "space_group": "C222_1", "property": "large polarons", "method": {"name": "r²SCAN, by Fröhlich's model and Feynman's solution of it, from the band masses, the Born charges and the vibrations at Γ", "program": "dft", "known_error": "In our tests on six simple semiconductors and halides, the electrons' coupling lay within 20% of the value that follows from measurements in five (listed by Devreese, arXiv:cond-mat/0004497) and was half of it in CuCl (whose measured phonon we took from memory), and holes, edges of d or f bands and compounds of Pb, Bi or Po weren't tested."}, "notes": ["The remaining notes are on the crystal's structure and ground state.", "In a wide-gap oxide of Ti, V, Nb, Ta, Mo or W, the gap in r²SCAN is typically 0 to 15% below the measured edge of absorption, by our tests."], "values": {"electron_frohlich_coupling": null, "electron_polaron_binding_meV": null, "electron_polaron_mass_m_e": null, "hole_frohlich_coupling": null, "hole_polaron_binding_meV": null, "hole_polaron_mass_m_e": null, "mean_longitudinal_polar_phonon_meV": null}, "structure": {"cell": {"a": 7.774, "b": 11.052, "c": 7.824}, "sites": [["La", "4a", 0.0198, 0, 0], ["La", "8c", 0.2339, 0.2672, 0.7556], ["Nb", "4a", 0.5009, 0, 0], ["O", "4b", 0, 0.1285, 0.25], ["O", "4b", 0, 0.552, 0.25], ["O", "4b", 0, 0.8655, 0.25], ["O", "8c", 0.1779, 0.3772, 0.0333], ["O", "8c", 0.1963, 0.38, 0.478]], "relaxed_in": "r²SCAN", "starting_structure": "a calculated one from the Alexandria database"}, "ground_state": {"method": "r²SCAN", "program": "dft", "energy_above_hull_meV_per_atom": 8, "magnetic_order": "none"}, "notes_on_the_results": {"notes": ["A vibration at Γ is imaginary, at 64i cm⁻¹, so the crystal would distort. That vibration's kinetic energy is 84% Nb. The model can't be solved with that vibration. ε∞, which doesn't depend on the vibrations, is 4.59.", "The remaining notes are on the crystal's structure and ground state.", "The crystal lies 8 meV per atom above another structure of this formula, a measured one (COD 1001651) in space group Pnma."]}, "run_times": {"this_property": ["r²SCAN DFPT Γ-point phonons, permittivity and Born charges with their ground state (22 atoms, 36 k-points, further k-points of its own for the field's response): 70 s on 16 vCPUs (AMD EPYC).", "r²SCAN single point with band energies, 2 runs (22 atoms, 36 k-points): 20 s (bands at 56 k-points) and 32 s (bands at 99 k-points) on 16 vCPUs (AMD EPYC).", "r²SCAN single point with band energies, 6 runs (22 atoms, 36 k-points): from 16 s (bands at 1 k-point) to 33 s (bands at 15 k-points) on 4 vCPUs (AMD EPYC), summing to 2.5 min.", "Together these used 43 vCPU-minutes."]}}